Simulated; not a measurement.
{"formula": "Sr2CuTeO6", "space_group": "I4/m", "property": "pair of antisites", "of": {"defect": "two of Cu, Sr and Te on each other's sites", "charge": 0}, "method": {"name": "r²SCAN supercell, relaxed in a fixed cell", "program": "dft", "known_error": "It wasn't checked against measurement; in our tests larger cells changed it by up to 0.52 eV, and may change it by more where the two atoms aren't neighbours or leave their sites."}, "notes": ["Only the neutral defect was calculated, though in a crystal with a gap a charged one may cost less.", "The values leave out spin–orbit coupling.", "The remaining notes are on the crystal's structure and ground state.", "r²SCAN can choose the wrong magnetic order, or give one to a crystal that really has none."], "caution": "Some of these results are doubtful; see the notes after them.", "structure": {"cell": {"a": 5.415, "c": 8.564}, "sites": [["Sr", "4d", 0, 0.5, 0.25], ["Cu", "2a", 0, 0, 0], ["Te", "2b", 0, 0, 0.5], ["O", "4e", 0, 0, 0.2762], ["O", "8h", 0.2017, 0.3025, 0]], "relaxed_in": "r²SCAN", "starting_structure": "a measured one from the Crystallography Open Database"}, "values": {"energy_to_exchange_two_nearby_atoms_eV": null}, "ground_state": {"method": "r²SCAN", "program": "dft", "energy_above_hull_meV_per_atom": 0, "magnetic_order": "antiferromagnetic"}, "notes_on_the_results": {"notes": ["Its energy isn't settled. One Sr lies 6.4 Å away, about as far as the supercell reaches, yet its bond to one O, which is 4.3 Å from the defect, goes from 2.72 to 3.49 Å. So the distortion may be that of the defect and its copies together, and a lone one's may differ. In a supercell of 80 atoms that repeats every 10.8 Å, the calculation gave 3.19 eV for the exchange of Cu–Sr (3.45 Å). A lone swap's energy in this crystal may be very different, so nothing here counts as a value. A learned potential (PET-OMat) gave DFT its first guess.", "The remaining notes are on the crystal's structure and ground state.", "Without a U, the gap in r²SCAN of a compound with moments on an open d shell can be several times too narrow."]}, "run_times": {"this_property": ["The learned potential PET-OMat, relaxations of a supercell with an antisite pair (80 atoms, 4 defect positions): 1.9 min on 16 vCPUs (AMD EPYC).", "r²SCAN relaxation in a fixed cell, 8 runs (80 atoms, 8 k-points, spin-polarised): from 57 s (5 steps) to 1.8 min (8 steps) on 16 vCPUs (AMD EPYC), summing to 11 min.", "r²SCAN single point, 13 runs (spin-polarised): from 9 s (20 atoms, 64 k-points) to 1.7 min (80 atoms, 16 k-points) on 16 vCPUs (AMD EPYC), summing to 11 min.", "r²SCAN single point (20 atoms, 32 k-points, spin-polarised): 18 s on 4 vCPUs (AMD EPYC).", "Together these used 6.2 vCPU-hours.", "Its runs, timed or not, include those on the perfect crystal."]}}